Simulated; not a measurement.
{"formula": "Ba2ZnSe2F2", "space_group": "P-4m2", "property": "band gap", "method": {"name": "HSE06, without phonons or spin–orbit coupling, but for the values that name the coupling", "program": "dft", "known_error": "In our tests on 150 semiconductors to which it gave 1 to 4 eV, HSE06 missed the measured gap by 0.3 eV on average, and was up to about 1 eV too narrow in ionic ones."}, "notes": ["The change that spin–orbit coupling makes to the gap is from HSE06 made self-consistent with it.", "In our tests on 16 gaps under 4 eV, HSE06 with the coupling was 0.2 eV narrower than measured on average, and it can be 1 eV narrower in an ionic crystal."], "structure": {"cell": {"a": 4.223, "c": 9.198}, "sites": [["Ba", "2g", 0, 0.5, 0.3296], ["Zn", "1a", 0, 0, 0], ["Se", "2g", 0, 0.5, 0.8485], ["F", "1c", 0.5, 0.5, 0.5], ["F", "1d", 0, 0, 0.5]], "relaxed_in": "r²SCAN", "starting_structure": "a calculated one from the Open Quantum Materials Database"}, "values": {"band_gap_eV": 2.81, "gap_type": "direct", "valence_top_at": "Γ", "conduction_bottom_at": "Γ", "least_direct_gap_eV": 2.81, "band_gap_with_spin_orbit_eV": 2.67, "least_direct_gap_with_spin_orbit_eV": 2.67}, "ground_state": {"method": "r²SCAN", "program": "dft", "energy_above_hull_meV_per_atom": 20, "band_gap_eV": 2.28, "magnetic_order": "none"}, "run_times": {"this_property": ["HSE06 single point (7 atoms, 64 k-points): 17 s on 16 vCPUs (AMD EPYC).", "r²SCAN+SOC single point with band energies (7 atoms, 75 k-points, with a search for the band edges over many further k-points): 12 s on 16 vCPUs (AMD EPYC).", "HSE06+SOC single point (7 atoms, 64 k-points): 68 s on 16 vCPUs (AMD EPYC).", "Together these used 26 vCPU-minutes."]}}